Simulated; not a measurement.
{"formula": "UGeCl6", "space_group": "R-3", "property": "orbital make-up of the electronic states", "method": {"name": "r²SCAN+U (U = 1 eV on uranium), with Löwdin's projections of the states", "program": "dft", "known_error": "We haven't tested it with a U on an f shell, and without a U another choice of orbitals often changes a share by 10 to 60% of itself, and typically moves a centre by 0.1 eV, or by 0.3 for an early metal's d and 0.7 for a metal's p."}, "notes": ["The DFT code projects the states on free atoms' orbitals, made orthogonal by Löwdin's method, and our own script averages over energy, so counts and shares are approximate.", "A shell's centre is the mean energy of the middle 80% of its filled states, over all its element's atoms, and its marks are the means around their 10% and 90% points. Its count includes its share of the bonds, so a formally empty shell has one too.", "Energies are from the valence-band top, and states are counted down to −12 eV, or −17 for U 6d, Ge 4s, Ge 4p and Cl 3p. A shell may have gaps between its marks, so its centre is a mean and needn't be a level. Weight in a distant band can pull a mark far out, and the centre too.", "The U lowers the filled states of the shell that it acts on and raises the empty ones, so these figures depend on its size.", "In reality the 5f states of U are much changed by spin–orbit coupling and by correlation, which are left out, so their figures are only a rough guide.", "The shares of the highest filled and the lowest empty state are means over any states that are degenerate with them. Those within 0.3 eV can differ, since a flatter band nearby can outweigh that state.", "The rest of the states lies in shells that aren't named, such as most elements' outer s, or in no orbital, as between the atoms. Most metals' empty p shells aren't projected on, so their neighbours' counts and shares take in part of that weight.", "The d shell of U is wide enough to take in part of the neighbours' states, so its weight in the filled states can be too high.", "The remaining notes are on the crystal's structure and ground state.", "The ground state's moments on uranium are the spins alone, without the orbital moments that spin–orbit coupling brings. The real moments on uranium, and their order, may be quite different, or they may vanish.", "In our tests on UO₂, CeO₂ and CeF₃, the gap in r²SCAN+U was about 1 to 3 eV too narrow (against the measured gaps in Chen and Kaltsoyannis, J. Phys. Chem. C 126, 11426, 2022; Lukens et al., Chemical Science, 2023; and Itoh et al., Journal of Luminescence, 2009).", "With spin–orbit coupling a gap in r²SCAN+U is usually too narrow, so it needn't be nearer the real one than the gap without.", "r²SCAN+U can choose the wrong magnetic order, or give one to a crystal that really has none."], "caution": "The crystal's structure or ground state is in some doubt; see the notes after the results.", "values": {"filled_shells": {"U 6d": {"electrons_per_atom": 2.1, "centre_eV": null, "lower_mark_eV": null, "upper_mark_eV": -2.5}, "U 5f": {"electrons_per_atom": 2.8, "centre_eV": -1.27, "lower_mark_eV": -3.0, "upper_mark_eV": -0.5}, "Ge 4s": {"electrons_per_atom": 1.9, "centre_eV": -6.36, "lower_mark_eV": -9.5, "upper_mark_eV": -1.0}, "Ge 4p": {"electrons_per_atom": 1.4, "centre_eV": null, "lower_mark_eV": null, "upper_mark_eV": -3.2}, "Cl 3p": {"electrons_per_atom": 5.3, "centre_eV": -2.92, "lower_mark_eV": -4.4, "upper_mark_eV": -1.9}}, "shares_within_0.3_eV_of_the_valence_band_top_percent": {"U 5f": 50, "Cl 3p": 35, "Ge 4s": 11, "U 6d": 1, "Ge 4p": 1, "the rest": 2}, "shares_within_0.3_eV_of_the_conduction_band_bottom_percent": {"U 5f": 85, "Cl 3p": 10, "Ge 4p": 2, "the rest": 2}, "shares_of_the_highest_filled_state_percent": {"U 5f": 46, "Cl 3p": 40, "Ge 4s": 13, "the rest": 1}, "shares_of_the_lowest_empty_state_percent": {"U 5f": 86, "Cl 3p": 6, "Ge 4p": 5, "the rest": 3}, "other_spins_edge_below_the_valence_band_top_eV": 0.89, "other_spins_edge_above_the_conduction_band_bottom_eV": 1.04, "top_and_bottom_have_opposite_spins": false}, "structure": {"cell": {"a": 6.545, "c": 18.393}, "sites": [["U", "3a", 0, 0, 0], ["Ge", "3b", 0, 0, 0.5], ["Cl", "18f", 0.0043, 0.3405, 0.7506]], "relaxed_in": "r²SCAN+U (U = 1 eV on uranium)", "starting_structure": "a calculated one from the Alexandria database"}, "ground_state": {"method": "r²SCAN+U", "program": "dft", "energy_above_hull_meV_per_atom": 66, "magnetic_order": "ferromagnetic", "kind_of_order_is_decided_in_this_method": false}, "notes_on_the_results": {"notes": ["Part of U 6d lies far down, among the s bands, which pull its lower mark down to −15.3 eV, and can pull its centre too, which comes out at −5.77 eV, so neither is given as a value.", "Part of Ge 4p lies far down, among the s bands, which pull its lower mark down to −15.0 eV, and can pull its centre too, which comes out at −5.63 eV, so neither is given as a value.", "The remaining notes are on the crystal's structure and ground state.", "The magnetic order is undecided, since the lowest states are too close to rank with confidence.", "The gap depends on the order: in r²SCAN+U and on the same k-points, another state, with opposed spins and no net moment, has a gap that is 0.19 eV wider.", "The electrons with a U may settle in several states, and this is the lowest that a search found in this cell."]}, "run_times": {"this_property": ["r²SCAN+U single point with density of states (8 atoms, 5×5×5 k-mesh, 10×10×10 k-mesh for the density of states, spin-polarised): 16 s on 16 vCPUs (AMD EPYC)."]}}